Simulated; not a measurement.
{"material": "amorphous SiO₂/largely crystalline HfO₂ with an oxide layer of 75% Al and 25% B", "family": "dipole layers between amorphous silica and largely crystalline hafnia", "design": {"dopant": "Al", "codopant": "B", "share": 25}, "added_cations_1e14_per_cm2": {"Al": 5.44, "B": 1.81}, "method": "Learned potentials made this structure. NEP89 quenched the two films, and PET-MAD relaxed them, and then, with every mass set to 25 u, melted the middle of the stack at 5000 K, held it at 3200 K for 4.5 ps, cooled it to 1400 K in 9 ps and then to 100 K, and relaxed it. r²SCAN at 500 eV (PAW, Γ point, dipole correction) then relaxed it for up to 12 steps, towards 0.12 eV/Å. Atoms tagged 0 stayed where the potentials put them, and those tagged 2 moved as one body. The undoped stacks' and crystalline oxides' values were calculated beforehand in the DFT code, with the same PAW files. A threshold shift is the vacuum step of a blank, which is the same stack with a layer of HfO₂, less this stack's.", "check_against_measurements": "This method missed its check: for six elements, differences between mean shifts were 0.32 V off, where 0.25 was allowed and predicting no change gives 0.44. That supports a large change's direction, and not its size. The other quantities are unchecked. Measured with Al alone, in other stacks: +40 mV for each 10¹⁴/cm² (Suarez-Segovia et al., IEEE Electron Device Letters), and +0.12 V for 0.56 nm of its oxide (Zheng et al., IEEE Transactions on Electron Devices, 2022). No measured shift was compared for B.", "limits": "There is no silicon channel, gate metal or fixed charge, and the layer was put at the interface by hand. The potentials have no explicit long-range electrostatics. PET-MAD's energies favour large dipoles more than r²SCAN's do, so it probably exaggerates differences between layers. The slab's free faces can set its gap. The melt's height is fixed by an assumed volume for each oxide, which the added thickness mostly repeats.", "note": "This is one small glass. Its step scatters from glass to glass by 0.6 to 1.2 V, depending on the layer, so only the mean of many is a prediction. A state's shares are as the DFT code divides it among the atoms, and another division would give other shares.", "zero_of_the_shifts": "The blank only adds HfO₂ to HfO₂, which should shift nothing, yet its vacuum step lies 0.26 ± 0.05 V from that of the stack with no layer, for an unknown cause. So the zero of these shifts is unsure by about that much, and those from the blank were mostly more negative than the measured ones.", "threshold_shift_of_all_cells_V": {"mean": 0.13, "standard_error": 0.077, "cells": 128, "mean_from_the_stack_with_no_layer": 0.394}, "r2SCAN": {"vacuum_step_hafnia_less_silica_eV": -3.929, "slab_gap_eV": 1.765, "highest_filled_state_shares": {"Si": 0.04, "O": 0.95, "Hf": 0.0, "Al": 0.01, "B": 0.0}, "lowest_empty_state_shares": {"Si": 0.0, "O": 0.39, "Hf": 0.61, "Al": 0.0, "B": 0.0}, "threshold_shift_V": 2.077, "largest_force_left_eV_per_angstrom": 0.106, "dopants": {"Al": {"effective_coordination_number": 3.98, "oxygen_bond_angstrom": 1.779, "share_of_its_oxygens_on_Si": 0.73, "share_of_its_oxygens_on_Hf": 0.32}, "B": {"effective_coordination_number": 2.87, "oxygen_bond_angstrom": 1.362, "share_of_its_oxygens_on_Si": 0.2, "share_of_its_oxygens_on_Hf": 0.4}}, "Si_O_Si_bridges": 39, "oxygens_on_one_Si": 18, "O_O_bonds": 0}, "structure_from_the_learned_potentials": {"cell_angstrom": [10.5, 10.5, 29.0], "elements": "Si Si Si O O O O O Si O O O O O O O O O Si O Si O O O Si O O O O O Si O Si O O Si Si O Si Si Si O O O Si O O O Si O O Si O Si Si O O O O O O O O Si O O O Si Si O Si Si Hf O O Hf Hf O Hf O O O O O O Hf O Hf O Hf Hf O O Hf Hf O O O O Hf O O Hf O O O O Hf Hf Hf O Hf O O O O O Hf O O O O O Hf O Hf Hf O Hf O O O Hf O Hf O O O O O Hf O O O Al O O Al O O O O O O O Al Al Al Al O O O B B", "tags": "10100011001001011011010010101011010110001111011001101101000110010101100012212221222112122222121212221112112111221111212111212122111122222121112111111111111111111111", "positions_angstrom": [[4.915, 8.632, 13.886], [5.356, 6.507, 6.109], [3.866, 1.305, 9.657], [4.18, 5.397, 5.948], [1.628, 4.806, 5.877], [1.114, 8.47, 8.043], [4.531, 2.376, 10.645], [4.056, 4.164, 12.367], [8.049, 5.33, 6.321], [6.78, 2.412, 8.774], [9.809, 2.278, 13.811], [6.089, 2.103, 6.257], [2.906, 4.525, 8.172], [4.695, 5.037, 10.023], [0.042, 10.028, 6.245], [10.09, 4.461, 12.075], [4.072, 4.618, 14.962], [6.75, 5.894, 5.516], [3.252, 5.496, 9.401], [5.272, 9.095, 12.386], [1.043, 8.726, 6.451], [5.522, 8.292, 9.958], [2.514, 9.02, 5.892], [9.442, 9.755, 8.577], [0.881, 1.975, 9.574], [4.476, 9.098, 7.795], [1.258, 10.039, 12.981], [7.927, 3.803, 6.829], [3.448, 9.077, 14.353], [8.487, 1.21, 7.026], [9.573, 3.811, 10.683], [0.672, 1.192, 10.969], [0.017, 8.71, 9.201], [2.255, 5.289, 10.715], [3.513, 2.834, 6.235], [0.318, 10.339, 11.736], [8.886, 1.01, 13.548], [0.571, 7.324, 5.791], [4.574, 1.642, 6.608], [4.758, 7.742, 8.629], [5.074, 3.83, 11.056], [9.305, 0.024, 12.342], [3.975, 10.368, 10.398], [5.542, 2.331, 17.392], [0.358, 5.767, 6.23], [0.412, 3.481, 9.796], [0.554, 9.174, 10.639], [5.62, 6.753, 7.692], [9.351, 6.058, 8.755], [2.548, 6.12, 13.215], [8.841, 4.963, 9.806], [4.083, 9.208, 6.214], [5.137, 2.361, 14.06], [2.549, 4.832, 12.228], [9.804, 0.37, 7.448], [9.708, 7.378, 9.564], [4.896, 7.964, 5.49], [0.142, 5.61, 7.85], [4.504, 1.344, 8.213], [6.534, 0.334, 10.729], [4.876, 6.981, 14.125], [0.369, 1.413, 8.153], [4.37, 0.25, 5.791], [3.55, 6.168, 14.518], [9.456, 5.36, 5.494], [0.505, 8.171, 15.204], [3.315, 7.041, 8.796], [2.511, 0.918, 16.542], [5.413, 9.691, 10.857], [8.207, 6.273, 7.642], [3.06, 4.377, 6.549], [7.349, 2.369, 7.238], [5.407, 4.285, 16.465], [9.926, 5.26, 23.454], [6.429, 8.067, 23.509], [6.998, 7.724, 17.91], [1.179, 9.218, 23.078], [9.928, 0.01, 23.455], [8.177, 3.968, 23.083], [4.01, 4.2, 18.261], [1.178, 7.749, 21.688], [1.176, 5.224, 21.496], [2.926, 5.261, 23.449], [10.251, 3.143, 16.309], [6.573, 3.542, 11.386], [2.928, 1.385, 21.979], [9.814, 6.192, 19.892], [8.18, 9.218, 23.082], [6.425, 2.818, 23.51], [6.427, 1.382, 21.985], [1.177, 3.969, 23.077], [8.175, 2.497, 21.696], [6.177, 4.129, 19.597], [2.928, 6.635, 21.979], [8.038, 5.087, 19.474], [4.686, 10.474, 21.497], [2.603, 6.554, 15.739], [2.929, 8.071, 23.505], [4.683, 5.225, 21.498], [4.678, 3.968, 23.08], [8.203, 8.656, 16.519], [2.873, 6.363, 19.759], [1.317, 10.389, 19.398], [8.178, 7.748, 21.693], [6.61, 6.591, 19.818], [0.339, 5.935, 17.244], [8.177, 5.221, 21.499], [4.461, 9.965, 19.126], [10.075, 9.571, 16.493], [10.301, 2.422, 18.086], [4.68, 7.749, 21.691], [9.925, 1.382, 21.982], [2.813, 9.188, 19.672], [9.964, 1.09, 19.851], [6.549, 1.18, 15.555], [8.173, 6.108, 17.715], [8.177, 10.472, 21.5], [8.061, 0.285, 19.238], [6.427, 5.259, 23.457], [7.225, 4.24, 15.798], [6.239, 1.186, 19.806], [0.93, 3.736, 19.06], [1.176, 10.474, 21.496], [9.086, 4.711, 16.391], [9.931, 8.07, 23.506], [4.802, 2.695, 19.36], [4.681, 9.218, 23.08], [1.175, 2.497, 21.688], [1.048, 5.625, 19.138], [3.726, 0.184, 17.357], [9.121, 0.674, 17.53], [0.322, 9.142, 18.273], [6.429, 6.632, 21.983], [4.678, 2.499, 21.69], [9.927, 6.633, 21.981], [6.428, 0.008, 23.458], [2.929, 0.011, 23.448], [8.656, 3.606, 18.306], [2.926, 2.821, 23.503], [1.454, 10.409, 15.775], [4.74, 5.922, 19.189], [3.252, 1.374, 19.832], [9.928, 2.82, 23.507], [5.092, 8.172, 18.601], [0.864, 6.475, 15.636], [1.904, 3.64, 13.262], [5.554, 6.056, 17.297], [7.318, 9.962, 15.641], [1.49, 1.257, 17.825], [2.917, 2.108, 15.55], [7.851, 8.919, 19.212], [10.33, 5.243, 14.77], [6.489, 0.063, 17.515], [6.057, 9.124, 14.894], [7.296, 1.47, 13.381], [3.516, 3.048, 14.141], [1.76, 9.285, 14.401], [7.109, 2.043, 10.453], [0.057, 3.823, 13.584], [8.785, 2.416, 10.782], [2.444, 1.92, 9.383], [8.867, 0.009, 14.901], [6.291, 1.747, 14.231], [6.112, 1.211, 16.865]]}, "structure_after_r2SCAN": {"cell_angstrom": [10.5, 10.5, 29.0], "elements": "Si Si Si O O O O O Si O O O O O O O O O Si O Si O O O Si O O O O O Si O Si O O Si Si O Si Si Si O O O Si O O O Si O O Si O Si Si O O O O O O O O Si O O O Si Si O Si Si Hf O O Hf Hf O Hf O O O O O O Hf O Hf O Hf Hf O O Hf Hf O O O O Hf O O Hf O O O O Hf Hf Hf O Hf O O O O O Hf O O O O O Hf O Hf Hf O Hf O O O Hf O Hf O O O O O Hf O O O Al O O Al O O O O O O O Al Al Al Al O O O B B", "tags": "10100011001001011011010010101011010110001111011001101101000110010101100012212221222112122222121212221112112111221111212111212122111122222121112111111111111111111111", "positions_angstrom": [[5.02, 8.814, 13.902], [5.356, 6.507, 6.109], [3.856, 1.355, 9.645], [4.18, 5.397, 5.948], [1.628, 4.806, 5.877], [1.114, 8.47, 8.043], [4.511, 2.409, 10.666], [4.082, 4.227, 12.346], [8.049, 5.33, 6.321], [6.78, 2.412, 8.774], [9.946, 2.434, 13.753], [6.089, 2.103, 6.257], [2.906, 4.525, 8.172], [4.702, 5.066, 10.007], [0.042, 10.028, 6.245], [10.092, 4.574, 12.043], [4.192, 4.837, 14.882], [6.75, 5.894, 5.516], [3.257, 5.507, 9.372], [5.323, 9.239, 12.398], [1.043, 8.726, 6.451], [5.482, 8.32, 9.981], [2.514, 9.02, 5.892], [9.442, 9.755, 8.577], [0.904, 2.034, 9.531], [4.476, 9.098, 7.795], [1.375, 10.122, 12.91], [7.927, 3.803, 6.829], [3.576, 9.276, 14.426], [8.487, 1.21, 7.026], [9.571, 3.857, 10.684], [0.746, 1.243, 10.929], [0.017, 8.71, 9.201], [2.253, 5.338, 10.684], [3.513, 2.834, 6.235], [0.404, 10.387, 11.678], [9.015, 1.194, 13.423], [0.571, 7.324, 5.791], [4.574, 1.642, 6.608], [4.758, 7.742, 8.629], [5.095, 3.855, 11.015], [9.401, 0.108, 12.302], [3.963, 10.428, 10.41], [5.694, 2.626, 17.297], [0.358, 5.767, 6.23], [0.391, 3.519, 9.782], [0.59, 9.19, 10.623], [5.62, 6.753, 7.692], [9.351, 6.058, 8.755], [2.713, 6.329, 13.102], [8.804, 4.969, 9.798], [4.083, 9.208, 6.214], [5.284, 2.576, 14.003], [2.606, 4.985, 12.195], [9.804, 0.37, 7.448], [9.719, 7.373, 9.58], [4.896, 7.964, 5.49], [0.142, 5.61, 7.85], [4.504, 1.344, 8.213], [6.547, 0.374, 10.708], [4.999, 7.171, 14.132], [0.369, 1.413, 8.153], [4.37, 0.25, 5.791], [3.652, 6.368, 14.44], [9.456, 5.36, 5.494], [0.632, 8.429, 15.192], [3.315, 7.041, 8.796], [2.643, 1.193, 16.443], [5.411, 9.747, 10.828], [8.207, 6.273, 7.642], [3.06, 4.377, 6.549], [7.349, 2.369, 7.238], [5.528, 4.58, 16.372], [10.093, 5.634, 23.355], [6.597, 8.441, 23.41], [7.104, 8.061, 17.788], [1.347, 9.592, 22.979], [10.095, 0.384, 23.356], [8.344, 4.342, 22.984], [4.169, 4.527, 18.17], [1.345, 8.122, 21.589], [1.344, 5.598, 21.397], [3.094, 5.634, 23.351], [10.354, 3.448, 16.194], [6.584, 3.565, 11.368], [3.095, 1.759, 21.881], [9.976, 6.54, 19.799], [8.347, 9.591, 22.984], [6.592, 3.192, 23.411], [6.594, 1.755, 21.886], [1.344, 4.342, 22.979], [8.343, 2.871, 21.597], [6.341, 4.472, 19.502], [3.096, 7.008, 21.881], [8.194, 5.457, 19.367], [4.853, 10.848, 21.398], [2.689, 6.736, 15.652], [3.096, 8.444, 23.406], [4.85, 5.599, 21.399], [4.845, 4.342, 22.981], [8.356, 8.969, 16.462], [3.023, 6.701, 19.665], [1.483, 10.744, 19.299], [8.346, 8.121, 21.595], [6.752, 6.941, 19.73], [0.437, 6.22, 17.166], [8.344, 5.595, 21.401], [4.623, 10.288, 19.037], [10.213, 9.881, 16.411], [10.447, 2.757, 17.973], [4.848, 8.123, 21.593], [10.093, 1.756, 21.884], [2.977, 9.552, 19.631], [10.13, 1.442, 19.76], [6.694, 1.4, 15.494], [8.289, 6.45, 17.608], [8.344, 10.846, 21.401], [8.219, 0.596, 19.145], [6.594, 5.632, 23.358], [7.342, 4.515, 15.729], [6.428, 1.556, 19.732], [1.088, 4.064, 18.961], [1.343, 10.848, 21.397], [9.185, 5.026, 16.299], [10.098, 8.444, 23.407], [4.976, 3.037, 19.255], [4.849, 9.592, 22.982], [1.343, 2.871, 21.59], [1.2, 5.949, 19.037], [3.839, 0.458, 17.288], [9.256, 1.006, 17.439], [0.463, 9.501, 18.216], [6.596, 7.006, 21.885], [4.846, 2.873, 21.592], [10.094, 7.007, 21.883], [6.596, 0.382, 23.36], [3.096, 0.385, 23.35], [8.828, 3.957, 18.246], [3.093, 3.194, 23.405], [1.578, 10.693, 15.686], [4.888, 6.271, 19.077], [3.42, 1.732, 19.741], [10.095, 3.194, 23.408], [5.2, 8.477, 18.514], [0.961, 6.722, 15.55], [1.949, 3.883, 13.288], [5.7, 6.366, 17.198], [7.469, 10.202, 15.502], [1.641, 1.599, 17.716], [3.083, 2.357, 15.453], [7.967, 9.24, 19.124], [10.399, 5.527, 14.681], [6.587, 0.355, 17.499], [6.171, 9.296, 14.922], [7.414, 1.619, 13.304], [3.664, 3.278, 14.03], [1.894, 9.496, 14.369], [7.139, 2.065, 10.439], [0.121, 4.016, 13.554], [8.801, 2.454, 10.863], [2.466, 2.034, 9.341], [9.012, 0.236, 14.814], [6.429, 1.954, 14.151], [6.25, 1.482, 16.797]]}, "run_times": ["melt and quench of 2 cells with the learned potential PET-MAD, 64 runs (164 atoms): 2,180 to 7,327 s each on 4 vCPUs (AMD EPYC, Intel Xeon).", "r²SCAN relaxation, 128 runs (164 atoms): 112 to 1,046 s each on 16 vCPUs (AMD EPYC, Intel Xeon).", "HSE06 single point, 4 runs (164 atoms): 366 to 703 s each on 16 vCPUs (AMD EPYC)."]}